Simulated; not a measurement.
{"series": "desorption of a radical, as the face changes (reaction: CH₃* → CH₃(g); crystal: InP; cover of the other sites: none; other atom's group: nothing; at a surface In atom)", "what_changes": "the face", "about": "These values are gathered from the members' own records, and the series may have further members that aren't given here. A pair of members is compared in the methods that have both. The methods disagree on it if two put it in opposite orders, each by more than any stated margin, and it's otherwise too close to tell if one is within that margin. Signs are counted likewise. A percentage is null where the mean size is within the margin. Agreement between methods doesn't show that they're right.", "quantities": [{"quantity": "the desorption energy, in eV", "methods_and_checks": ["Plane-wave PAW DFT on slabs in the DFT code, with no zero-point terms. A learned potential proposed the structures, r²SCAN+rVV10 converged them, and any other method is a single point on those. Too few measurements were found to check this sort of step. Against the measured barrier to methyl's desorption from GaAs(001), whose face and coverage needn't be ours, r²SCAN+rVV10 was 0.37 eV too low (19% of its size). On the same structures the error was 0.26 eV (13%) in HSE06-D3(BJ), 0.36 eV (18%) in rev-vdW-DF2, 0.74 eV (38%) in RPBE. RPBE has no dispersion term, so can put a state that dispersion binds, as it does a large adsorbed molecule, far too high. The methods' agreement is therefore also counted without it."], "members": [{"member": "(001)-2×4 with mixed dimers", "r²SCAN+rVV10": 1.11, "HSE06-D3(BJ)": 1.13, "rev-vdW-DF2": 1.3, "RPBE": 1.14}, {"member": "(110)", "r²SCAN+rVV10": 1.0, "HSE06-D3(BJ)": 1.09, "rev-vdW-DF2": 1.1, "RPBE": 0.73}, {"member": "(111)A-2×2", "r²SCAN+rVV10": 1.02, "HSE06-D3(BJ)": 0.96, "rev-vdW-DF2": 1.17, "RPBE": 0.93}], "agreement": {"margin": 0.03, "all methods but RPBE": {"on_each_member's_sign": {"agree": 3, "disagree": 0}, "on_each_pair's_order": {"agree": 2, "disagree": 1}}, "all methods": {"on_each_member's_sign": {"agree": 3, "disagree": 0}, "on_each_pair's_order": {"agree": 2, "disagree": 1}}, "HSE06-D3(BJ) against r²SCAN+rVV10": {"on_each_member's_sign": {"agree": 3, "disagree": 0}, "on_each_pair's_order": {"agree": 2, "disagree": 0, "too_close_to_tell": 1}, "mean_difference": 0.0167, "mean_absolute_difference_as_percent_of_the_mean_size": 5.4, "mean_absolute_difference_in_changes_between_members_as_percent_of_their_mean_size": 136.4}, "rev-vdW-DF2 against r²SCAN+rVV10": {"on_each_member's_sign": {"agree": 3, "disagree": 0}, "on_each_pair's_order": {"agree": 2, "disagree": 0, "too_close_to_tell": 1}, "mean_difference": 0.147, "mean_absolute_difference_as_percent_of_the_mean_size": 14.1, "mean_absolute_difference_in_changes_between_members_as_percent_of_their_mean_size": 81.8}, "RPBE against r²SCAN+rVV10": {"on_each_member's_sign": {"agree": 3, "disagree": 0}, "on_each_pair's_order": {"agree": 2, "disagree": 0, "too_close_to_tell": 1}, "mean_difference": -0.11, "mean_absolute_difference_as_percent_of_the_mean_size": 12.5, "mean_absolute_difference_in_changes_between_members_as_percent_of_their_mean_size": 272.7}}}]}